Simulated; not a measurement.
{"step": "CH* + O* → OH* + C*", "face": "Cu(111)", "about": "Part of a network of reactions for the thermal atomic layer deposition of Cu on itself. The slab was cut from the crystal at rev-vdW-DF2's lattice (a = 3.608 Å), and is 6.2 Å thick, with its lowest 50% of atoms held. In rev-vdW-DF2's tests of this slab with Cl, CO and an adatom, a finer k-mesh than the energies' moved an energy of adsorption by up to 0.02 eV (1.4%), a wider cell (where the site was the same) by 0.03 eV (2.2%), and more held layers by 0.04 eV (3.0%), where the percentages are of those energies' mean size.", "method": "Plane-wave PAW DFT in our DFT code. rev-vdW-DF2 made the structures and vibrations, from starts that learned potentials proposed, and r²SCAN+rVV10, optB88-vdW and RPBE are single points on those structures. optB88-vdW is close kin to rev-vdW-DF2, so their agreement shows little, and RPBE has no dispersion, so it binds large fragments too weakly. A star marks what is adsorbed. Each fragment is alone in its cell on a clean face, where a film that grows is crowded and rough. Energies are electronic, with no zero-point energy unless they say so. The slab is Cu64, with its lowest 32 atoms held, in a cell of 0.90 nm² by 22.5 Å, with a dipole correction. Its k-mesh is 2×2 shifted for structures and 4×4 shifted for energies, which are extrapolated from a Gaussian smearing of 0.2 eV. Each energy had a search for lower electronic states. rev-vdW-DF2's also tested for a magnet, and the other methods have spin only where it found one. Wavenumbers are with the slab held still, so by the reduced mass the stretch of a bond to one of its atoms is too low, by up to about half where that atom is much the lighter. Reactants and products are each at their lowest found, and apart, from runs that aren't among those timed here. Atoms count as bonded within 1.22 times the sum of their covalent radii plus 0.1 Å, and hollows of different stacking aren't told apart.", "search": "The learned potential PET-MAD began 18 scans and 40 guesses with the bonds half made, and refined the lowest, which it also tried at 24 other places. Another learned potential climbed from 32 copies of the lowest tops. DFT tried 2 of the lowest paths, and a lower one may exist. Moves between sites and conformers are taken to be faster than the step. One calculator jumped between all these structures, which is the likely cause of any warning on its trajectory's energy.", "known_errors": ["Against 15 barriers of small molecules on Ru, Rh, Ir and NiAl, derived from measurements (three are those of functionals that match molecular beams, one of them RPBE), the mean absolute error was 0.41 eV (46% of the mean size) in rev-vdW-DF2, 0.50 (55%) in r²SCAN+rVV10, 0.35 (39%) in optB88-vdW and 0.16 (18%) in RPBE. On average rev-vdW-DF2 put the 7 from the gas 0.56 eV (77%) too low, the 5 splittings on the surface 0.29 eV (31%) too low and the 3 recombinations 0.28 eV (22%) too high. In rev-vdW-DF2, 29 differences between them of over 0.2 eV (0.87 on average) were 58% off, and 86% had the right sign. So rev-vdW-DF2 missed our pass mark (0.2 eV and 25%, with differences under 50% off and 85% right in sign). RPBE met it. Trends between faces are barely tested. No measured case had a halogen, a precursor or a large ligand, or was on Mo or a silicide.", "A random 162 steps were searched again on PET-MAD alone, about three times as hard and from another seed. In rev-vdW-DF2 its top was over 0.1 eV lower (about 14% of a typical barrier) in 24, and that much higher in 11. Only 10 of the lower ones were converged saddles that lead to the products, and those were at most 0.5 eV lower.", "As a test of the program alone, VASP made r²SCAN+rVV10 single points on the same structures for 1099 steps of smaller fragments without spin. Its barriers differed from our DFT code's by a mean 0.004 eV (0.6% of their mean size), and by at most 0.03."], "outcome": "The top is a saddle that was converged on DFT's forces, with a negative curvature along its mode. DFT relaxations from its two sides gave the structures before and after it. Those could stop at 0.05 eV/Å, so either may be a shelf and no true minimum.", "top_above_the_reactants_eV": {"rev-vdW-DF2": 1.7, "r²SCAN+rVV10": 1.81, "optB88-vdW": 1.75, "RPBE": 1.73, "range": "0.11 eV, 6% of their mean size (0.11 eV without RPBE)"}, "reaction_energy_eV": {"rev-vdW-DF2": 0.68, "r²SCAN+rVV10": 0.63, "optB88-vdW": 0.72, "RPBE": 0.77, "range": "0.14 eV, 20% of their mean size (0.09 eV without RPBE)", "signs": "agree"}, "rates": {"about": "By transition-state theory, at kT/h over the highest in free energy of the top and the two sides, with no tunnelling, diffusion or count of equivalent paths. Where two fragments meet, a constant is per site, and is to be multiplied by both coverages. The adsorbate's atoms vibrate harmonically on a rigid slab, with imaginary modes and those under 50 cm⁻¹ raised to that, which understates the entropy of what is loosely bound.", "°C": [200, 300, 400], "forward": {"rev-vdW-DF2_zero_point_change_to_the_top_eV": -0.13, "rev-vdW-DF2_prefactor_over_the_top_at_300_°C_per_s": "1.3e+13", "log10_rate_constant_per_s": {"rev-vdW-DF2": [-3.7, -0.7, 1.4], "r²SCAN+rVV10": [-4.9, -1.7, 0.6], "optB88-vdW": [-4.2, -1.2, 1.0], "RPBE": [-3.9, -0.9, 1.2], "range": [1.2, 1.0, 0.8], "range_without_RPBE": [1.2, 1.0, 0.8]}}, "backward": {"rev-vdW-DF2_zero_point_change_to_the_top_eV": -0.15, "rev-vdW-DF2_prefactor_over_the_top_at_300_°C_per_s": "6.3e+12", "log10_rate_constant_per_s": {"rev-vdW-DF2": [3.5, 5.1, 6.3], "r²SCAN+rVV10": [1.8, 3.7, 5.1], "optB88-vdW": [3.3, 5.0, 6.2], "RPBE": [4.1, 5.6, 6.7], "range": [2.3, 1.9, 1.6], "range_without_RPBE": [1.7, 1.4, 1.2]}}}, "in_rev-vdW-DF2": {"apart": {"CH*": "C to 3 Cu", "O*": "O to 3 Cu", "C*": "C to 3 Cu", "OH*": "O to 3 Cu"}, "along_the_path": {"before": {"eV_against_the_top_on_the_structures_mesh": -1.49, "parting_C1–H2_Å": 1.1, "forming_H2–O3_Å": 4.2, "bonded": "C to 3 Cu; O to 3 Cu"}, "top": {"eV_against_the_top_on_the_structures_mesh": 0.0, "parting_C1–H2_Å": 1.4, "forming_H2–O3_Å": 1.26, "bonded": "C to 3 Cu; O to 3 Cu"}, "after": {"eV_against_the_top_on_the_structures_mesh": -0.98, "parting_C1–H2_Å": 4.09, "forming_H2–O3_Å": 0.97, "bonded": "C to 3 Cu; O to 3 Cu"}}, "at_the_top": {"bonds_to_the_slab_Å": {"C1–Cu(s)": [1.87, 1.89, 1.96], "O3–Cu(s)": [1.94, 1.98, 2.12]}, "own_bonds_Å": {"C1–H2": 1.4, "H2–O3": 1.26}, "bader_charge_e": -1.26, "bader_charges_e": {"C1": -0.69, "H2": 0.42, "O3": -0.99}, "work_function_eV": {"clean": 5.02, "with_it": 5.36}, "d_band_centre_of_the_bonded_atoms_when_clean_eV": -2.44, "largest_move_of_a_slab_atom_Å": 0.16, "wavenumbers_cm-1": "1607i 218 300 395 429 452 535 937 1322", "structure_Å": "C1 0.00 0.00 1.17; H2 0.70 -1.08 1.70; O3 1.29 -2.13 1.33; Cu(s) 1.27 0.85 0.06; Cu(s) -0.20 -1.53 -0.05; Cu(s) -1.36 0.76 0.14; Cu(s) 2.58 -1.42 0.07; Cu(s) 1.20 -3.71 0.14"}}, "run_times": ["a search for a fragment's poses with the learned potential PET-MAD (66 atoms): 66 s on 16 vCPUs (AMD EPYC).", "a search for a step's saddles with the learned potential PET-MAD (67 atoms): 972 s on 16 vCPUs (AMD EPYC).", "rev-vdW-DF2 search for a saddle and its ends in our DFT code, with the learned potential PET-MAD choosing the steps (67 atoms): 1,120 s on 16 vCPUs (Intel Xeon).", "rev-vdW-DF2 relaxation of a slab in our DFT code (64 atoms): 33 s on 16 vCPUs (AMD EPYC).", "rev-vdW-DF2 single point on a slab in our DFT code, with a search for lower electronic states, 3 runs (64 to 67 atoms): 61 to 414 s each on 16 vCPUs (AMD EPYC, Intel Xeon).", "r²SCAN+rVV10 single point on a slab in our DFT code, with a search for lower electronic states, 2 runs (64 to 67 atoms): 148 to 156 s each on 16 vCPUs (AMD EPYC).", "optB88-vdW single point on a slab in our DFT code, with a search for lower electronic states, 2 runs (64 to 67 atoms): 51 to 67 s each on 16 vCPUs (AMD EPYC).", "RPBE single point on a slab in our DFT code, with a search for lower electronic states, 2 runs (64 to 67 atoms): 42 to 49 s each on 16 vCPUs (AMD EPYC).", "searches for saddles and their ends with a learned potential, and not DFT (67 atoms): 12 s on one shared H100.", "rev-vdW-DF2 force constants of an adsorbate by finite differences in our DFT code (67 atoms): 727 s on 16 vCPUs (Intel Xeon)."]}